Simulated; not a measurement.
{"formula": "PrHo3S6", "space_group": "P2_1/m", "property": "point defect", "of": {"defect": "interstitial Pr"}, "method": {"name": "HSE06 supercell at one k-point, with the atoms held where r²SCAN left them after a search in PBEsol, and corrected for its size, with the 4f electrons of Pr held in the core, as many as Pr³⁺ has", "program": "VASP 6.6.1, with our DFT code for the band gap and the permittivities, and pydefect 0.10.1 for the correction", "known_error": "This sort of defect wasn't checked systematically, but donors' levels deeper than 0.1 eV were 0.3 eV from measured ones on average, and anion vacancies' 0.5 eV; any level at which the 4f shell of Pr gains or loses an electron is missing, and so is any charge that needs one."}, "notes": ["Charges from +3 to +1 were calculated, in a supercell of 60 atoms whose images lie 11.0 Å apart. There, at one mean-value k-point, away from Γ, VASP relaxed six defect structures with PBEsol, and then, with r²SCAN, the best at each charge that the defect held. A relaxation stops, often at its first step in the second functional, once it is predicted to gain under 4 meV more in the first or 8 meV in the second, and that gain is counted. One that runs out of steps may have up to 50 meV left. The size correction (after Kumagai and Oba) uses a static permittivity of 14.3 to 17.0 by axis.", "Each charge's spin was chosen at a k-point that splits degenerate levels, and in PBEsol unless another came close there, so a higher one may be the true one. Only its likeliest places were calculated, so a lower one may have been missed. Only the nearest neighbours are listed, so longer bonds may be left out.", "The remaining notes are on the crystal's structure and ground state.", "Pr and Ho are calculated as trivalent, with their 4f electrons held in the core, so those moments and levels are left out. Their PAW files are pslibrary's, regenerated with an added f projector that was set by agreement with VASP.", "The gap in r²SCAN is typically 20 to 30% too narrow, by our tests."], "caution": "Some of these results are doubtful; see the notes after them.", "structure": {"cell": {"a": 11.043, "b": 3.979, "c": 11.321, "beta": 108.8}, "sites": [["Pr", "2e", 0.0497, 0.25, 0.1954], ["Ho", "2e", 0.1615, 0.25, 0.5871], ["Ho", "2e", 0.4421, 0.25, 0.3328], ["Ho", "2e", 0.6797, 0.25, 0.0019], ["S", "2e", 0.1195, 0.25, 0.9635], ["S", "2e", 0.3943, 0.25, 0.558], ["S", "2e", 0.4778, 0.25, 0.1115], ["S", "2e", 0.7332, 0.25, 0.7715], ["S", "2e", 0.8024, 0.25, 0.2514], ["S", "2e", 0.918, 0.25, 0.5928]], "relaxed_in": "r²SCAN", "starting_structure": "a calculated one from the Materials Project"}, "values": {"host_band_gap_eV": 1.79, "stable_charges": null, "transition_levels": [{"charges": "+3/+2", "above_valence_band_eV": null, "below_conduction_band_eV": null}, {"charges": "+2/+1", "above_valence_band_eV": null, "below_conduction_band_eV": null}, {"charges": "+1/0", "above_valence_band_eV": null, "below_conduction_band_eV": null}]}, "ground_state": {"method": "r²SCAN", "program": "our DFT code", "energy_above_hull_meV_per_atom": 0, "magnetic_order_without_4f_moments": "none"}, "notes_on_the_results": {"notes": ["VASP then ran HSE06 on two of the defect's structures and on the perfect cell, with the atoms held. Those are the states that were stable in r²SCAN or might become so, and the hybrid hasn't tested any other charge. The valence-band top is the perfect cell's highest level, moved by r²SCAN's step from its k-point to the true top, and the gap of 1.8 eV is HSE06's by our DFT code. The 4f electrons of Pr and Ho are held in the core, so any band edge, level or trapping that they would bring is left out.", "A carrier is widely spread in the hybrid. In so small a cell its exchange with itself and the size correction then make its level too deep, so that isn't settled.", "As the Fermi level rises through the gap, the defect's charge seems to go from +3 to +2, then +1, then 0. (+3/+2) isn't settled, and came out 1.27 eV above the valence-band top and 0.52 eV below the conduction-band bottom. (+2/+1) isn't settled: at a charge of +1, a further electron may well be held like the one before it, but this method can't show by how much. (+1/0) isn't settled: at a charge of +1, a further electron may well be held like the one before it, but this method can't show by how much. It isn't known whether the defect can turn negative.", "Counting from the valence-band top, the study from r²SCAN's energies, in the same gap, has (+3/+2) not settled; (+2/+1) not settled; (+1/0) not settled. Not all of that study's levels are settled.", "At a charge of +3, it has 6 S at 2.66 to 2.97 Å. At a charge of +2, with one unpaired electron and 53% of the atoms' spin on two Ho and six Pr, it has 6 S at 2.65 to 2.97 Å.", "At a charge of +2 a carrier has a wide orbital, which in so small a cell gains up to 0.09 eV too much by exchange with itself, so it may be bound that much less."]}, "run_times": {"this_property": ["Our DFT code, r²SCAN single point (20 atoms, 20 k-points): 22 s on 4 vCPUs (Intel Xeon).", "Our DFT code, HSE06 single point (20 atoms, 36 k-points): 8.8 min on 32 vCPUs (Intel Xeon).", "Our DFT code, r²SCAN single point with band energies (20 atoms, 48 k-points, bands at 4 k-points): 11 s on 16 vCPUs (Intel Xeon).", "Our DFT code, r²SCAN DFPT Γ-point phonons, permittivity and Born charges with their ground state (20 atoms, 48 k-points, 336-point k-mesh for the field's response in a reduced basis): 14 min on 16 vCPUs (AMD EPYC).", "pydefect, finite-size charge corrections, 9 runs: 2 to 3 s each on 4 vCPUs (AMD EPYC), summing to 22 s.", "Its runs, timed or not, include those on the perfect crystal, and the semilocal search for the defect's structures."]}}